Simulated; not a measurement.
{"formula": "Am2Ti3O8", "space_group": "C2/m", "property": "relaxed structure and formation energy", "method": {"name": "r²SCAN+U (U = 1.4 eV on Ti)", "program": "dft", "known_error": "On oxides and halides with a U in our tests, it missed measured formation enthalpies by 0.03 eV per atom and volumes by 1% on average."}, "notes": ["DFT took every step of the relaxation. No distortion of lower symmetry was looked for, except any that an order of spins or orbitals brings, so the crystal may be unstable against one.", "The values with spin–orbit coupling rest on a further run, with no atom moved and the spins started along c. All the others leave it out. With Pa to Cm we haven't tested the coupling's effect on the formation energy against measurement, and it can differ much between functionals and between programs.", "The hull is built from a list of measured and predicted phases of these elements, in the same method. Most of those were relaxed by a learned potential and then loosely by DFT, which in a few left the potential's cell as it was.", "The energies of the metals with a U, and of O₂, F₂ and Cl₂, each have a shift that is fitted to measured formation enthalpies.", "The density takes Am's mass number as 243.", "A label such as Ti1 counts that element's sites, in the structure's order.", "Our list of phases has no other structure of this formula, so none was compared.", "Nearly all the compounds of Am from which the hull is built are copies of like elements' compounds, so a missing competing phase is likelier than usual.", "A partly filled 5f shell has several states in r²SCAN, and a calculation can end in one that is up to 0.1 eV per atom above the lowest, with another gap and another ranking of the magnetic orders. In our tests against measurement, r²SCAN bound trivalent americium too weakly, by about 0.8 eV for each Am atom, and tetravalent by 0.4. So it can make americium divalent where it really isn't.", "The moments on americium are the spins alone, without the orbital moment. In trivalent americium, the usual kind, the orbital moment cancels the spin, so americium may really have no moment.", "Americium has no stable isotope, so this crystal is radioactive.", "r²SCAN+U can choose the wrong magnetic order, or give one to a crystal that really has none."], "caution": "Some of these results are doubtful; see the notes after them.", "structure": {"cell": {"a": 11.391, "b": 6.17, "c": 5.156, "beta": 110.5}, "sites": [["Am", "4i", 0.2774, 0, 0.8311], ["Ti", "2a", 0, 0, 0], ["Ti", "4h", 0, 0.2635, 0.5], ["O", "4i", 0.0959, 0, 0.4023], ["O", "4i", 0.3957, 0, 0.5388], ["O", "8j", 0.1033, 0.2187, 0.8961]], "relaxed_in": "r²SCAN+U (U = 1.4 eV on Ti)", "before_relaxation": {"source": "a guess, made by putting other elements into another crystal's structure, with its cell estimated from like compounds, by learned potentials and a fit to DFT's volumes", "space_group": "C2/m", "cell": {"a": 11.436, "b": 6.166, "c": 5.141, "beta": 110.51}, "sites": [["Am", "4i", 0.275, 0, 0.8317], ["Ti", "2a", 0, 0, 0], ["Ti", "4h", 0, 0.2645, 0.5], ["O", "4i", 0.0969, 0, 0.4025], ["O", "4i", 0.3955, 0, 0.5385], ["O", "8j", 0.1029, 0.2184, 0.8939]]}}, "values": {"formation_energy_eV_per_atom": -3.315, "energy_above_hull_meV_per_atom": 26, "band_gap_eV": 0.0, "states_at_fermi_level_per_eV_per_atom": 0.18, "unenhanced_sommerfeld_coefficient_mJ_per_K2_per_mol_of_atoms": 0.42, "density_g_per_cm3": 7.41, "volume_Å3_per_atom": 13.06, "magnetic_order": "ferromagnetic", "kind_of_order_is_decided_in_this_method": true, "net_moment_μB_per_formula_unit": 14.0, "formation_energy_with_spin_orbit_eV_per_atom": -3.321, "band_gap_with_spin_orbit_eV": 0.0, "states_at_fermi_level_with_spin_orbit_per_eV_per_atom": 0.52, "dimensions_of_bonding": 3, "is_polar": false, "nearest_neighbours_Å": {"Ti–O": 1.94, "Am–O": 2.35}, "neighbours": {"Am": "6 O (3 at 2.35, 1 at 2.44 and 2 at 2.52 Å) [AmO₆ trigonal prism]", "Ti1": "6 O at 1.98 Å [TiO₆ octahedron, angles 83 to 97°]", "Ti2": "6 O (2 at 1.94, 2 at 1.99 and 2 at 2.12 Å) [TiO₆ octahedron, angles 79 to 100°]", "O1": "3 Ti (1 at 1.98 and 2 at 2.12 Å) and 1 Am at 2.44 Å", "O2": "2 Ti at 1.94 Å (98° apart) and 1 Am at 2.35 Å", "O3": "2 Ti at 1.98 and 1.99 Å (100° apart) and 2 Am at 2.35 and 2.52 Å"}, "shortest_distances_of_other_pairs_Å": {"Ti–Ti": 2.92, "Am–Ti": 3.43, "Am–Am": 3.7}, "lowest_mixture_of_other_formulas": [{"formula": "AmTiO3", "space_group": "Pnma", "share_of_atoms": 0.481, "formation_energy_eV_per_atom": -3.351, "structure_is_by_analogy": true}, {"formula": "Am3Ti4O12", "space_group": "Pnma", "share_of_atoms": 0.365, "formation_energy_eV_per_atom": -3.378, "structure_is_by_analogy": true}, {"formula": "Ti3O5", "space_group": "Cmc2_1", "share_of_atoms": 0.154, "formation_energy_eV_per_atom": -3.22, "structure_is_from": "our own calculations"}], "energy_above_that_mixture_meV_per_atom": 26}, "notes_on_the_results": {"notes": ["The states at the Fermi level are averaged over about 0.1 eV. Its bands overlap so little that this average may be what gives it most of them, so they and the Sommerfeld coefficient are only rough.", "Through its 6 O, Am shares edges with 2 Am and 3 Ti, and corners with 7 Ti. Through its 6 O, Ti1 shares edges with 2 Am and 4 Ti, and corners with 6 Am. Through its 6 O, Ti2 shares edges with 2 Am and 4 Ti, and corners with 4 Am.", "The formation energy is relative to distorted double hcp Am (antiferromagnetic in r²SCAN, unlike the real metal), Ti's fitted energy and O₂'s fitted energy.", "The Ti₃O₅ in the mixture lies 24 meV per atom below a measured form, which is in space group C2/m (COD 2310725).", "The relaxed crystal is itself among the listed phases, one built by analogy with a form of Ca₂Ti₃O₈.", "Occupations of the d shells' natural orbitals, out of 1 for each spin, with U = 1.4 eV on Ti: Ti1, majority 0.30 × 2, 0.24, 0.23, 0.18 and minority 0.28 × 2, 0.14, 0.13 × 2; Ti2, majority 0.36, 0.28 × 2, 0.21, 0.20 and minority 0.26 × 2, 0.15, 0.12 × 2.", "The electrons with a U may settle in several states, and this is the lowest that a search found in this cell.", "Any gap is under 0.05 eV, as the valence and conduction bands touch or nearly do. r²SCAN puts the filled 5f levels of americium too high and the empty ones too low, which can close a gap, and then makes its magnetic order unreliable.", "With spin–orbit coupling it has no gap, as the valence and conduction bands, of both spins together, overlap by at least 0.02 eV. Spin–orbit coupling's change in the states at the Fermi level is so large that it may come from a sharp peak in the density of states, and is then unreliable.", "The crystal comes out as a metal with its U, which suits insulators: a U favours moments, and an order of charges or orbitals that would open a gap can be missed."]}, "run_times": {"relaxation_and_ground_state": ["r²SCAN+U single point, 4 runs (13 atoms, spin-polarised): from 35 s (32 k-points, light settings) to 77 s (60 k-points) on 4 vCPUs (Intel Xeon), summing to 3.5 min.", "r²SCAN+U single point, 35 runs (spin-polarised): from 24 s (13 atoms, 189 k-points, light settings) to 5.8 min (26 atoms, 256 k-points) on 16 vCPUs (Intel Xeon), summing to 53 min.", "r²SCAN+U search for the lowest filling of the orbitals, 2 runs (13 atoms, 16 k-points, spin-polarised, light settings): 26 to 31 s each on 4 vCPUs (Intel Xeon).", "r²SCAN+U relaxation, 3 runs (spin-polarised): from 3.5 min (13 atoms, 120 k-points, 5 steps) to 12 min (26 atoms, 256 k-points, 5 steps) on 16 vCPUs (Intel Xeon), summing to 20 min.", "r²SCAN+U single point with band energies, 5 runs (13 atoms, 512 k-points, spin-polarised): from 1.8 min (bands at 28 k-points) to 2.0 min (bands at 30 k-points) on 16 vCPUs (Intel Xeon), summing to 9.4 min.", "r²SCAN+U single point with density of states (13 atoms, 135 k-points, 1,080-point k-mesh for the density of states, spin-polarised): 65 s on 16 vCPUs (Intel Xeon).", "r²SCAN+U+SOC single point with density of states (13 atoms, 135 k-points, 1,080-point k-mesh for the density of states): 13 min on 16 vCPUs (Intel Xeon).", "r²SCAN+U+SOC single point with band energies (13 atoms, 135 k-points, bands at 19 k-points): 8.4 min on 16 vCPUs (Intel Xeon).", "Together these used 28 vCPU-hours."]}}